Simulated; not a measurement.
{"fragment": "CHCO", "formula": "C2HO", "face": "Rh(100)", "about": "Part of a network of reactions for the thermal atomic layer deposition of Rh on itself. The slab was cut from the crystal at rev-vdW-DF2's lattice (a = 3.811 Å), and is 7.6 Å thick, with its lowest 60% of atoms held. In rev-vdW-DF2 its surface energy is 14% above that of the lowest face that was tried, (111). In rev-vdW-DF2's tests of this slab with Cl, CO and an adatom, a finer k-mesh than the energies' moved an energy of adsorption by up to 0.01 eV (0.6%), a wider cell (where the site was the same) by 0.007 eV (0.4%), and more held layers by 0.02 eV (1.1%), where the percentages are of those energies' mean size.", "method": "Plane-wave PAW DFT. rev-vdW-DF2 made the structures and vibrations, from starts that learned potentials proposed, and r²SCAN+rVV10, optB88-vdW and RPBE are single points on those structures. optB88-vdW is close kin to rev-vdW-DF2, so their agreement shows little, and RPBE has no dispersion, so it binds large fragments too weakly. A star marks what is adsorbed. Each fragment is alone in its cell on a clean face, where a film that grows is crowded and rough. Energies are electronic, with no zero-point energy unless they say so. The slab is Rh80, with its lowest 48 atoms held, in a cell of 1.16 nm² by 22.5 Å, with a dipole correction. Its k-mesh is 2×2 shifted for structures and 3×3 for energies, which are extrapolated from a Gaussian smearing of 0.2 eV. Each energy had a search for lower electronic states. rev-vdW-DF2's also tested for a magnet, and the other methods have spin only where it found one. Free molecules and solids were relaxed in rev-vdW-DF2 too, in cells and meshes of their own, and each method has one cutoff for them and the slab. Atoms count as bonded within 1.22 times the sum of their covalent radii plus 0.1 Å, and hollows of different stacking aren't told apart. Wavenumbers are with the slab held still, so by the reduced mass the stretch of a bond to one of its atoms is too low, by up to about half where that atom is much the lighter.", "search": "The learned potential PET-MAD relaxed 112 starts, which were made by docking it at random sites. It then tried 64 changes to the lowest. Another learned potential relaxed 144 more starts. DFT relaxed 4 of the proposed structures.", "known_errors": ["Against 9 binding energies of H, O and small molecules on Ru, Rh and Ir, derived from measurements, the mean absolute error was 0.33 eV (29% of the mean size) in rev-vdW-DF2, 0.49 (43%) in r²SCAN+rVV10, 0.33 (29%) in optB88-vdW and 0.29 (25%) in RPBE. In rev-vdW-DF2, all of them were too strong. RPBE's error is mostly that of NH₃ and two alkanes, which it binds too weakly or not at all. In rev-vdW-DF2, 7 differences between them of over 0.2 eV (0.61 on average) were 25% off, and 100% had the right sign. So rev-vdW-DF2 missed our pass mark (0.2 eV and 25%, with differences under 50% off and 85% right in sign). Trends between faces are barely tested. No measured case had a halogen, a precursor or a large ligand, or was on Mo or a compound.", "A random 75 early fragments were searched again, about three times as hard and from another seed. In rev-vdW-DF2 that found a state over 0.1 eV lower (3% of a mean formation energy) in 6 of them, by at most 0.8 eV. The larger ones among them had had about 50 to 65 starts on PET-MAD, where later ones have 112."], "formation_energy_eV": {"reaction": "2 CH4(g) + H2O(g) → CHCO* + 4.5 H2(g)", "rev-vdW-DF2": 2.15, "r²SCAN+rVV10": 2.38, "optB88-vdW": 2.15, "RPBE": 3.04, "range": "0.89 eV, 37% of their mean size (0.23 eV without RPBE)", "signs": "agree"}, "in_rev-vdW-DF2": {"bonded": "C to 2 Rh (×2)", "bonds_to_the_slab_Å": {"C1–Rh(s)": [2.04, 2.04], "C3–Rh(s)": [2.16, 2.16]}, "own_bonds_Å": {"C1–H2": 1.1, "C1–C3": 1.46, "C3–O4": 1.22}, "bader_charge_e": -0.44, "bader_charges_e": {"C1": -0.22, "H2": 0.08, "C3": 0.72, "O4": -1.01}, "work_function_eV": {"clean": 5.37, "with_it": 5.57}, "d_band_centre_of_the_bonded_atoms_when_clean_eV": -1.69, "largest_move_of_a_slab_atom_Å": 0.08, "wavenumbers_cm-1": "78 145 201 248 358 385 604 711 914 1026 1563 2943", "poses_and_their_eV_above_it_on_the_structures_mesh": [["C to 2 Rh (×2)", 0.0], ["C to 2 Rh (×2); O to 1 Rh", 0.05], ["C to 2 Rh (×2); O to 2 Rh", 0.38]], "structure_Å": "C1 0.00 0.00 1.50; H2 0.00 -0.56 2.45; C3 0.00 1.46 1.62; O4 0.00 2.20 2.59; Rh(s) 1.33 -0.61 0.08; Rh(s) -1.33 -0.61 0.07; Rh(s) 1.34 2.10 0.05; Rh(s) -1.34 2.10 0.05"}, "run_times": ["a search for a fragment's poses with the learned potential PET-MAD (84 atoms): 554 s on 16 vCPUs (AMD EPYC).", "relaxations with a learned potential, and not DFT (84 atoms): 21 s on one shared H100.", "rev-vdW-DF2 relaxation of a slab, 5 runs (80 to 84 atoms): 67 to 614 s each on 16 vCPUs (AMD EPYC, Intel Xeon).", "rev-vdW-DF2 single point on a slab, with a search for lower electronic states, 4 runs (80 to 84 atoms): 26 to 2,149 s each on 16 vCPUs (AMD EPYC, Intel Xeon).", "r²SCAN+rVV10 single point on a slab, with a search for lower electronic states, 2 runs (80 to 84 atoms): 309 to 461 s each on 16 vCPUs (Intel Xeon).", "optB88-vdW single point on a slab, with a search for lower electronic states, 2 runs (80 to 84 atoms): 98 to 317 s each on 16 vCPUs (Intel Xeon).", "RPBE single point on a slab, with a search for lower electronic states, 2 runs (80 to 84 atoms): 41 to 78 s each on 16 vCPUs (AMD EPYC, Intel Xeon).", "rev-vdW-DF2 force constants of an adsorbate by finite differences in the DFT code (84 atoms): 632 s on 16 vCPUs (AMD EPYC)."]}